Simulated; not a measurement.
{"formula": "La3Tl5", "space_group": "Cmcm", "property": "optical response and colour of a metal", "method": {"name": "r²SCAN", "program": "dft", "known_error": "In our tests on 21 metals, its reflectance near 633 nm missed the measured one by 4 percentage points in the median, but by 19 to 28 in copper, TiN and AuAl₂, and in an earlier test by 38 in VN."}, "notes": ["The spectrum is that of independent particles, without local fields or spin–orbit coupling. The free electrons' damping isn't calculated, but taken as 0.1 eV. The transitions between bands are smeared by 0.1 eV, and their lifetimes, which would smooth peaks and dips, are left out.", "A reflectance is a flat surface's at normal incidence, and the colour is that of its mirror reflection in daylight. They and ε are means over polarisations. The film is free-standing and has that mean ε, and the sunlight is AM1.5G. The sphere is far smaller than the wavelength, and a value for a range is a mean over photon energy. The dip is the lowest clear local minimum from 390 to 750 nm, and its place is only rough.", "r²SCAN misplaces the f levels of La, so the transitions from or to them are unreliable.", "The lowest plasmon is taken as the first energy at which ε₁ rises through zero with an ε₂ under 2, or under 5 if that zero is sharp. The strongest peak of energy loss can lie far higher. Over 8 eV ε₁ often grazes zero, so the plasmon can be many eV wide, and another zero could have counted. Its energy hasn't been tested against measurement."], "values": {"unscreened_plasma_energy_of_free_electrons_eV": 2.33, "least_unscreened_plasma_energy_over_polarisations_eV": 2.26, "polarisation_of_plasmon_and_onset": "none, as they are those of the mean ε", "lowest_plasmon_eV": 10.86, "interband_onset_eV": null, "reflectance_percent": {"450 nm": 51, "550 nm": 55, "633 nm": 57, "650 nm": 57}, "permittivity_at_633_nm": {"ε1": -2.9, "ε2": 19}, "dip_in_reflectance": {"wavelength_nm": 400, "reflectance_percent": 46}, "interband_ε2": {"0.5 eV": 63, "0.75 eV": 43, "1 eV": 38, "1.25 eV": 33, "1.5 eV": 29, "2 eV": 19, "3 eV": 12, "5 eV": 6.1}, "plasmonic_quality_−ε1/ε2_at_633_nm": 0.15, "colour_CIELAB": {"L*": 79, "a*": 0, "b*": 4, "C*": 4}, "sunlight_absorbed_by_an_opaque_piece_percent": 42, "daylight_through_a_10_nm_film_percent": 25, "width_of_hyperbolic_range_eV": 0.0, "absorption_of_a_small_sphere_in_water_um2_per_um3": {"400 to 700 nm": 17, "700 to 1350 nm": 4.8}, "mean_interband_ε2_from_800_to_2500_nm": 39}, "structure": {"cell": {"a": 10.523, "b": 8.514, "c": 10.778}, "sites": [["La", "4c", 0, 0.1308, 0.25], ["La", "8e", 0.2965, 0, 0], ["Tl", "4c", 0, 0.512, 0.25], ["Tl", "8f", 0, 0.1942, 0.5476], ["Tl", "8g", 0.2132, 0.79, 0.25]], "relaxed_in": "r²SCAN", "starting_structure": "a calculated one from the Materials Project"}, "ground_state": {"method": "r²SCAN", "program": "dft", "energy_above_hull_meV_per_atom": 0, "magnetic_order": "none"}, "notes_on_the_results": {"notes": ["The free electrons' plasma energy is 2.33 eV (2.4 along a, 2.3 along b and 2.3 along c). The mean ε₁ first rises through zero at 0.76 eV, but with an ε₂ of 43 that is too damped to count as a plasmon. The lowest zero that is sharp, or has little loss, is the plasmon at 10.86 eV.", "The mean ε₂ of the transitions between bands is already over 1 at 0.3 eV, the lowest energy that is looked at, so no onset is given. A clear window, in which it stays under 1 just above the plasmon, is looked for only where the plasmon lies under 5 eV.", "At 633 nm, by axis, ε is −3.9 + 20i along a, −5.3 + 17i along b and 0.53 + 21i along c. Depending on the polarisation, it reflects 58% along a, 58% along b and 54% along c, a contrast of 4 points.", "The absorption of a small sphere of it in water has no strong, clear peak between 0.5 and 5 eV, but rises to 82 μm² per μm³ by 5 eV. The sphere's plasmon needs ε₁ near −3.5 and a small ε₂.", "From 0.58 eV to 1.54 eV, ε₁ is negative for one polarisation and positive for another, and that is the widest of several such stretches. But to count as hyperbolic it has to be larger in size than ε₂ in both, and no such range is 0.05 eV wide. Within that stretch it comes nearest at 0.72 eV, where ε is −8.3 + 45i along a, −3.9 + 52i along b and 7.4 + 40i along c."]}, "run_times": {"this_property": ["r²SCAN single point with independent-particle optics (16 atoms, 144 k-points, 202 empty bands): 55 min on 16 vCPUs (AMD EPYC)."]}}